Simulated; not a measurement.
{"formula": "Ba2LuUO6", "space_group": "I4/m", "property": "relaxed structure and formation energy", "method": {"name": "r²SCAN+U (U = 1 eV on uranium)", "program": "dft", "known_error": "On oxides and halides of Ce and uranium in our tests, it missed measured formation enthalpies by 0.04 eV per atom on average."}, "notes": ["A learned potential took the relaxation's first steps, and DFT finished it. No distortion of lower symmetry was looked for, except any that an order of spins or orbitals brings, so the crystal may be unstable against one.", "The values with spin–orbit coupling rest on a further run, with no atom moved and the spins started along c. All the others leave it out.", "The hull is built from a list of measured and predicted phases of these elements, in the same method. Most of those were relaxed by a learned potential and then loosely by DFT, which in a few left the potential's cell as it was.", "The energies of the metals with a U, and of O₂, F₂ and Cl₂, each have a shift that is fitted to measured formation enthalpies.", "A label such as O1 counts that element's sites, in the structure's order.", "The moments on uranium are the spins alone, without the orbital moment, which opposes the spin and is usually as large or larger. The real moments on uranium, and their order, may be quite different, or they may vanish.", "Uranium has no stable isotope, so this crystal is radioactive.", "Its gap is called direct or indirect in the zone of the magnetic cell, which is twice as large as the crystal's primitive cell and folds its bands.", "The formation energy isn't corrected for spin–orbit coupling.", "In our tests on UO₂, CeO₂ and CeF₃, the gap in r²SCAN+U was about 1 to 3 eV too narrow (against the measured gaps in Chen and Kaltsoyannis, J. Phys. Chem. C 126, 11426, 2022; Lukens et al., Chemical Science, 2023; and Itoh et al., Journal of Luminescence, 2009).", "With spin–orbit coupling a gap in r²SCAN+U is usually too narrow, so it needn't be nearer the real one than the gap without.", "r²SCAN+U can choose the wrong magnetic order, or give one to a crystal that really has none."], "caution": "Some of these results are doubtful; see the notes after them.", "structure": {"cell": {"a": 6.078, "c": 8.73}, "sites": [["Ba", "4d", 0, 0.5, 0.25], ["Lu", "2a", 0, 0, 0], ["U", "2b", 0, 0, 0.5], ["O", "4e", 0, 0, 0.253], ["O", "8h", 0.2075, 0.2992, 0]], "relaxed_in": "r²SCAN+U (U = 1 eV on uranium)", "before_relaxation": {"source": "a calculated one from the Alexandria database", "space_group": "I4/m", "cell": {"a": 6.117, "c": 8.762}, "sites": [["Ba", "4d", 0, 0.5, 0.25], ["Lu", "2a", 0, 0, 0], ["U", "2b", 0, 0, 0.5], ["O", "4e", 0, 0, 0.2529], ["O", "8h", 0.2114, 0.2949, 0]]}}, "values": {"formation_energy_eV_per_atom": -3.61, "energy_above_hull_meV_per_atom": 0, "band_gap_eV": 2.84, "gap_is_direct": true, "least_direct_gap_eV": 2.84, "density_g_per_cm3": 8.07, "volume_Å3_per_atom": 16.12, "magnetic_order": "antiferromagnetic", "kind_of_order_is_decided_in_this_method": false, "net_moment_μB_per_formula_unit": 0.0, "band_gap_with_spin_orbit_eV": 2.6, "dimensions_of_bonding": 3, "is_polar": false, "nearest_neighbours_Å": {"U–O": 2.16, "Lu–O": 2.21, "Ba–O": 2.8}, "neighbours": {"Ba": "12 O (4 at 2.80, 4 at 3.04 and 4 at 3.35 Å) [distorted BaO₁₂ cuboctahedron]", "Lu": "6 O at 2.21 Å [LuO₆ octahedron]", "U": "6 O at 2.16 Å [UO₆ octahedron]", "O1": "1 U at 2.16 Å, 1 Lu at 2.21 Å and 4 Ba at 3.04 Å", "O2": "1 U at 2.16 Å, 1 Lu at 2.21 Å and 4 Ba (2 at 2.80 and 2 at 3.35 Å)"}, "shortest_distances_of_other_pairs_Å": {"Ba–Lu": 3.74, "Ba–U": 3.74}, "lowest_mixture_of_other_formulas": [{"formula": "Ba3Lu2UO9", "space_group": "P-3m1", "share_of_atoms": 0.341, "formation_energy_eV_per_atom": -3.537, "structure_is_by_analogy": true}, {"formula": "Ba17U11O42", "space_group": "P-1", "share_of_atoms": 0.318, "formation_energy_eV_per_atom": -3.412, "structure_is_from": "the Materials Project"}, {"formula": "BaLu2O4", "space_group": "Pnma", "share_of_atoms": 0.191, "formation_energy_eV_per_atom": -3.661, "structure_is_from": "the Materials Project"}, {"formula": "Ba2U2O7", "space_group": "Imma", "share_of_atoms": 0.15, "formation_energy_eV_per_atom": -3.538, "structure_is_from": "the Materials Project"}], "energy_above_that_mixture_meV_per_atom": -89}, "notes_on_the_results": {"notes": ["The lowest orders that were compared lie within 1 meV per magnetic atom of each other, so in this method the crystal would order only below about 10 K, if at all, unless other pairs of spins couple more strongly.", "Through its 12 O, Ba shares faces with 6 Ba, 4 Lu and 4 U, and corners with 12 Ba. Through its 6 O, Lu shares faces with 8 Ba, and corners with 6 U. Through its 6 O, U shares faces with 8 Ba, and corners with 6 Lu.", "The formation energy is relative to bcc Ba, hcp Lu (ferromagnetic in r²SCAN, unlike the real metal; the moments lower that metal by about 25 meV per Lu atom), uranium's fitted energy and O₂'s fitted energy.", "Another structure of this formula, one from our own calculations in space group P2_1/c, lies 1 meV per atom below the crystal, which counts as a tie, and has nearly the same volume.", "The magnetic order is undecided, since the lowest states are too close to rank with confidence.", "The gap depends on the order: in r²SCAN+U and on the same k-points, another state, with a net moment of 1.0 μB per formula unit, has a gap that is 0.07 eV narrower.", "Occupations of the f shells' natural orbitals, out of 1 for each spin, with U = 1 eV on uranium: U, majority 1.00, 0.23 × 3, 0.08 × 3 and minority 0.18 × 2, 0.17, 0.08 × 3, 0.00. These 5f orbitals are found without spin–orbit coupling, which would mix them, so the real states are combinations of them.", "The electrons with a U may settle in several states, and this is the lowest that a search found in this cell."]}, "run_times": {"relaxation_and_ground_state": ["The learned potential PET-OMat, first guess at the structure, which DFT may not use (10 atoms): 6 s on 4 vCPUs (Intel Xeon).", "r²SCAN+U single point, 9 runs: from 13 s (10 atoms, 4×4×4 k-mesh, light settings) to 1.7 min (20 atoms, 18 k-points, spin-polarised, light settings) on 4 vCPUs (Intel Xeon), summing to 6.8 min.", "r²SCAN+U single point, 2 runs (20 atoms, spin-polarised): 24 s (32 k-points, light settings) and 1.7 min (108 k-points) on 16 vCPUs (Intel Xeon).", "r²SCAN+U search for the lowest filling of the orbitals, 2 runs (spin-polarised, light settings): 71 s (20 atoms, 12 k-points) and 1.8 min (10 atoms, 16 k-points) on 4 vCPUs (Intel Xeon).", "r²SCAN+U relaxation (10 atoms, 4×4×4 k-mesh, spin-polarised, 6 steps): 3.2 min on 4 vCPUs (Intel Xeon).", "r²SCAN+U single point with band energies, 3 runs (20 atoms, spin-polarised): from 36 s (24 k-points, bands at 11 k-points) to 2.6 min (108 k-points, bands at 145 k-points) on 16 vCPUs (Intel Xeon), summing to 5.5 min.", "r²SCAN+U+SOC single point with band energies, 2 runs (20 atoms, 24 k-points): 5.1 min (bands at 11 k-points) and 28 min (with a search for the band edges over many further k-points) on 16 vCPUs (Intel Xeon).", "Together these used 12 vCPU-hours."]}}